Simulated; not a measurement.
{"formula": "TiVSi", "space_group": "Pnma", "property": "orbital make-up of the electronic states", "method": {"name": "r²SCAN, with Löwdin's projections of the states", "program": "our DFT code", "known_error": "In our tests on 61 crystals, our DFT code and VASP agreed within 0.05 eV on a centre and 1 point on a share nine times in ten, but another choice of orbitals often changes a share by 10 to 60% of itself, and typically moves a centre by 0.1 eV, or by 0.3 for an early metal's d and 0.7 for a metal's p."}, "notes": ["Our DFT code projects the states on free atoms' orbitals, made orthogonal by Löwdin's method, and our own script averages over energy, so counts and shares are approximate.", "A shell's centre is the mean energy of the middle 80% of its filled states, over all its element's atoms, and its marks are the means around their 10% and 90% points. Its count includes its share of the bonds, so a formally empty shell has one too.", "Energies are from the Fermi level, and states are counted down to −17 eV. A shell may have gaps between its marks, so its centre is a mean and needn't be a level. Weight in a distant band can pull a mark far out, and the centre too.", "Densities of states are of both spins, and are converged to about 5%, except beside narrow peaks and in dips. Those at the Fermi level are averaged over about 0.1 eV, so beside a steep edge they take in its tail.", "The rest of the states lies in shells that aren't named, such as most elements' outer s, or in no orbital, as between the atoms. Most metals' empty p shells aren't projected on, so their neighbours' counts and shares take in part of that weight."], "structure": {"cell": {"a": 6.576, "b": 3.304, "c": 7.903}, "sites": [["Ti", "4c", 0.0521, 0.25, 0.167], ["V", "4c", 0.1242, 0.25, 0.5624], ["Si", "4c", 0.2484, 0.25, 0.8616]], "relaxed_in": "r²SCAN", "starting_structure": "a calculated one from the Open Quantum Materials Database"}, "values": {"filled_shells": {"Ti 3d": {"electrons_per_atom": 3.0, "centre_eV": -1.53, "lower_mark_eV": -4.5, "upper_mark_eV": -0.4}, "V 3d": {"electrons_per_atom": 4.0, "centre_eV": -1.39, "lower_mark_eV": -3.8, "upper_mark_eV": -0.3}, "Si 3p": {"electrons_per_atom": 3.1, "centre_eV": -3.04, "lower_mark_eV": -4.8, "upper_mark_eV": -1.3}}, "states_at_the_fermi_level_per_eV_per_atom": 0.6, "mean_states_per_eV_per_atom_in_ranges_from_the_fermi_level": {"−1.5 to 0 eV": 1.16, "−0.3 to 0 eV": 0.69, "0 to 0.3 eV": 0.5, "0 to 1.5 eV": 0.57}, "shares_at_the_fermi_level_percent": {"V 3d": 48, "Ti 3d": 40, "Si 3p": 6, "the rest": 6}, "states_at_the_fermi_level_per_eV_per_atom_of_its_element": {"Ti 3d": 0.72, "V 3d": 0.86, "Si 3p": 0.11}}, "ground_state": {"method": "r²SCAN", "program": "our DFT code", "energy_above_hull_meV_per_atom": 0, "magnetic_order": "none"}, "notes_on_the_results": {"notes": ["Within 1.5 eV of the Fermi level the density of states, per eV and atom and averaged over about 0.1 eV, is highest (1.69) at −0.85 eV. It stays above half of that from −1.38 to −0.28 eV. Within 1.5 eV of the Fermi level it is lowest (0.27) at +0.45 eV."]}, "run_times": {"this_property": ["Our DFT code, r²SCAN single point with density of states (12 atoms, 330 k-points, 1,800-point k-mesh for the density of states): 32 s on 16 vCPUs (AMD EPYC)."]}}